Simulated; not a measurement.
{"formula": "La3RhGa", "space_group": "C2/m", "property": "optical response and colour of a metal", "method": {"name": "r²SCAN", "program": "dft", "known_error": "In our tests on 21 metals, its reflectance near 633 nm missed the measured one by 4 percentage points in the median, but by 19 to 28 in copper, TiN and AuAl₂, and in an earlier test by 38 in VN."}, "notes": ["The spectrum is that of independent particles, without local fields or spin–orbit coupling. The free electrons' damping isn't calculated, but taken as 0.1 eV. The transitions between bands are smeared by 0.1 eV, and their lifetimes, which would smooth peaks and dips, are left out.", "A reflectance is a flat surface's at normal incidence, and the colour is that of its mirror reflection in daylight. They and ε are means over polarisations. The film is free-standing and has that mean ε, and the sunlight is AM1.5G. The sphere is far smaller than the wavelength, and a value for a range is a mean over photon energy.", "r²SCAN misplaces the f levels of La, so the transitions from or to them are unreliable.", "The lowest plasmon is taken as the first energy at which ε₁ rises through zero with an ε₂ under 2, or under 5 if that zero is sharp. The strongest peak of energy loss can lie far higher. Over 8 eV ε₁ often grazes zero, so the plasmon can be many eV wide, and another zero could have counted. Its energy hasn't been tested against measurement."], "values": {"unscreened_plasma_energy_of_free_electrons_eV": 2.59, "least_unscreened_plasma_energy_over_polarisations_eV": 2.44, "polarisation_of_plasmon_and_onset": "in the direction in which the crystal conducts best", "lowest_plasmon_eV": 10.7, "interband_onset_eV": null, "reflectance_percent": {"450 nm": 51, "550 nm": 57, "633 nm": 57, "650 nm": 57}, "permittivity_at_633_nm": {"ε1": -2.4, "ε2": 21}, "interband_ε2": {"0.5 eV": 75, "0.75 eV": 49, "1 eV": 34, "1.25 eV": 29, "1.5 eV": 28, "2 eV": 21, "3 eV": 14, "5 eV": 7.8}, "plasmonic_quality_−ε1/ε2_at_633_nm": 0.12, "colour_CIELAB": {"L*": 80, "a*": -2, "b*": 5, "C*": 5}, "sunlight_absorbed_by_an_opaque_piece_percent": 41, "daylight_through_a_10_nm_film_percent": 23, "width_of_hyperbolic_range_eV": 0.0, "absorption_of_a_small_sphere_in_water_um2_per_um3": {"400 to 700 nm": 16, "700 to 1350 nm": 5.1}, "mean_interband_ε2_from_800_to_2500_nm": 40}, "structure": {"cell": {"a": 11.75, "b": 5.473, "c": 9.496, "beta": 111.98}, "sites": [["La", "4i", 0.1232, 0, 0.413], ["La", "4i", 0.3466, 0, 0.8643], ["La", "4i", 0.3747, 0, 0.2297], ["Rh", "4i", 0.3948, 0, 0.5575], ["Ga", "4i", 0.0867, 0, 0.9443]], "relaxed_in": "r²SCAN", "starting_structure": "a calculated one from the Alexandria database"}, "ground_state": {"method": "r²SCAN", "program": "dft", "energy_above_hull_meV_per_atom": 62, "magnetic_order": "none"}, "notes_on_the_results": {"notes": ["The free electrons' plasma energy is 2.59 eV (2.8 at 21° from a, 2.5 at 43° from c and 2.4 along b). The plasmon is given for light polarised in the direction in which the crystal conducts best. That polarisation's ε₁ first rises through zero at 1.04 eV, but with an ε₂ of 31 that is too damped to count as a plasmon. The lowest zero that is sharp, or has little loss, is the plasmon at 10.70 eV.", "For light polarised in the direction in which the crystal conducts best, the ε₂ of the transitions between bands is already over 1 at 0.3 eV, the lowest energy that is looked at, so no onset is given. A clear window, in which it stays under 1 just above the plasmon, is looked for only where the plasmon lies under 5 eV.", "At 633 nm, by axis, ε is −8.3 + 23i at 5° from a, 0.37 + 20i nearly perpendicular to the ab plane and 0.61 + 21i along b. Depending on the polarisation, the reflectance runs from 53 to 63%, a contrast of 10 points.", "The absorption of a small sphere of it in water has no strong, clear peak between 0.5 and 5 eV, but rises to 68 μm² per μm³ by 5 eV. The sphere's plasmon needs ε₁ near −3.5 and a small ε₂.", "From 0.99 eV to 2.30 eV, ε₁ is negative for one polarisation and positive for another, and that is the widest of several such stretches. But to count as hyperbolic it has to be larger in size than ε₂ in both, and no such range is 0.05 eV wide. Within that stretch it comes nearest at 1.19 eV, where ε is −4.5 + 30i at 42° from c and 4.4 + 29i at 20° from a."]}, "run_times": {"this_property": ["r²SCAN single point with independent-particle optics (10 atoms, 240 k-points, 225 bands, k·p interpolation between the k-points): 86 s on 16 vCPUs (AMD EPYC)."]}}